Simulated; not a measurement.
{"formula": "C14H16N2O8Zn", "space_group": "P-1", "property": "Bader charges", "method": {"name": "r²SCAN+rVV10, with Bader's analysis of the density", "program": "our DFT code", "known_error": "In our tests on over 100 crystals, our DFT code's and VASP's mean charges of an element differed by 0.01 e in the median, and by about 0.3 e at most, in perchlorates, where our DFT code's match a calculation with all the electrons."}, "notes": ["Sites are numbered by element in the order of the structure's list, and are given only where an element's atoms differ by 0.05 e or more.", "A Bader charge is not an oxidation state: in a salt it's usually smaller, and in an alloy it also counts how the atoms share the space.", "Our own script averages the atoms' charges, and gives any maximum of the density on a bond between two like atoms of a non-metal or metalloid to those atoms.", "The remaining notes are on the crystal's structure and ground state.", "The gap in r²SCAN+rVV10 is typically 20 to 30% too narrow, by our tests."], "structure": {"cell": {"a": 5.315, "b": 7.014, "c": 9.787, "alpha": 88.05, "beta": 84.94, "gamma": 74.6}, "sites": [["N", "2i", 0.1411, 0.3222, 0.8315], ["H", "2i", 0.18, 0.8236, 0.4227], ["H", "2i", 0.2539, 0.0479, 0.4398], ["H", "2i", 0.2321, 0.5271, 0.098], ["H", "2i", 0.3473, 0.3842, 0.327], ["H", "2i", 0.3564, 0.794, 0.8485], ["H", "2i", 0.4363, 0.3058, 0.5163], ["H", "2i", 0.5134, 0.7945, 0.9825], ["H", "2i", 0.5146, 0.1797, 0.7547], ["Zn", "1a", 0, 0, 0], ["C", "2i", 0.0322, 0.4687, 0.57], ["C", "2i", 0.0403, 0.944, 0.6955], ["C", "2i", 0.09, 0.9816, 0.4351], ["C", "2i", 0.0959, 0.5539, 0.1883], ["C", "2i", 0.1528, 0.4797, 0.3169], ["C", "2i", 0.2803, 0.3504, 0.5972], ["C", "2i", 0.331, 0.2786, 0.7273], ["O", "2i", 0.1042, 1.0025, 0.1943], ["O", "2i", 0.1836, 0.2372, 0.9523], ["O", "2i", 0.2728, 0.8404, 0.6887], ["O", "2i", 0.3487, 0.782, 0.9503]], "relaxed_in": "r²SCAN+rVV10", "starting_structure": "a measured one from the Crystallography Open Database"}, "values": {"mean_charges_e": {"N": -0.73, "H": 0.24, "Zn": 1.44, "C": 0.37, "O": -1.13}, "charges_of_unlike_sites_e": {"H1": 0.03, "H2": 0.04, "H3": 0.18, "H4": 0.13, "H5": 0.64, "H6": 0.11, "H7": 0.64, "H8": 0.19, "C1": 0.01, "C2": 1.71, "C3": 0.0, "C4": 0.44, "C5": 0.0, "C6": 0.0, "C7": 0.42, "O1": -1.28, "O2": -0.68, "O3": -1.28, "O4": -1.27}, "mean_basin_volumes_Å3": {"N": 9.7, "H": 4.3, "Zn": 8.8, "C": 8.9, "O": 16.0}}, "ground_state": {"method": "r²SCAN+rVV10", "program": "our DFT code", "energy_above_hull_meV_per_atom": 235, "magnetic_order": "none"}, "notes_on_the_results": {"notes": ["The remaining notes are on the crystal's structure and ground state.", "Its volume ends 6% smaller than in the measured structure from which it began. The calculation leaves out thermal and zero-point expansion."]}, "run_times": {"this_property": ["Our DFT code, r²SCAN+rVV10 single point with Bader charges (41 atoms, 126 k-points): 29 s on 16 vCPUs (AMD EPYC)."]}}